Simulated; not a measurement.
{"formula": "NiAl2O4", "space_group": "Imma", "property": "band gap", "method": {"name": "HSE06, without phonons or spin–orbit coupling", "program": "dft", "known_error": "In our tests on 44 magnetic insulators of 3d metals, HSE06 missed the measured gap, mostly an edge of absorption, by 0.7 eV on average, and was usually too wide."}, "notes": ["Whether the gap is direct is judged in the zone of the magnetic cell, which is twice as large as the crystal's primitive cell and folds its bands.", "Excitations within a partly filled d shell can absorb light far below this gap.", "The remaining notes are on the crystal's structure and ground state.", "r²SCAN+U can choose the wrong magnetic order, or give one to a crystal that really has none."], "caution": "The crystal's structure or ground state is in some doubt; see the notes after the results.", "structure": {"cell": {"a": 5.627, "b": 5.735, "c": 8.066}, "sites": [["Ni", "4c", 0.25, 0.25, 0.25], ["Al", "4a", 0, 0, 0], ["Al", "4e", 0, 0.25, 0.6328], ["O", "8h", 0, 0.0029, 0.7662], ["O", "8i", 0.2347, 0.25, 0.9961]], "relaxed_in": "r²SCAN+U (U = 2.4 eV on Ni)", "starting_structure": "a calculated one from the Alexandria database"}, "values": {"band_gap_eV": 5.06, "gap_type": "direct", "least_direct_gap_eV": 5.06, "sizes_of_the_largest_moments_within_atomic_spheres_μB": {"Ni": 1.69}}, "measured": ["Measured on NiAl2O4 (spinel, Fd-3m): optical gap 3.34 eV (ceramic, 298 K, UV-Vis absorption)."], "ground_state": {"method": "r²SCAN+U", "program": "dft", "energy_above_hull_meV_per_atom": 20, "band_gap_eV": 4.04, "magnetic_order": "antiferromagnetic"}, "notes_on_the_results": {"notes": ["The remaining notes are on the crystal's structure and ground state.", "The crystal lies 20 meV per atom above another structure of this formula, one from OQMD in space group P4_122."]}, "run_times": {"this_property": ["HSE06 single point with band energies (28 atoms, 24 k-points, bands at 5 k-points, spin-polarised): 61 s on 16 vCPUs (AMD EPYC)."]}}